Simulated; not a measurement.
{"formula": "CsMgCoH6", "space_group": "P312", "property": "Bader charges", "method": {"name": "r²SCAN, with Bader's analysis of the density", "program": "our DFT code", "known_error": "In our tests on over 100 crystals, our DFT code's and VASP's mean charges of an element differed by 0.01 e in the median, and by about 0.3 e at most, in perchlorates, where our DFT code's match a calculation with all the electrons."}, "notes": ["A Bader charge is not an oxidation state: in a salt it's usually smaller, and in an alloy it also counts how the atoms share the space.", "Our own script averages the atoms' charges, and gives any maximum of the density on a bond between two like atoms of a non-metal or metalloid to those atoms.", "The remaining notes are on the crystal's structure and ground state.", "The gap in r²SCAN is typically 20 to 30% too narrow, by our tests."], "structure": {"cell": {"a": 4.643, "c": 6.378}, "sites": [["Cs", "1a", 0, 0, 0], ["Mg", "1d", "1/3", "2/3", 0.5], ["Co", "1f", "2/3", "1/3", 0.5], ["H", "6l", 0.405, 0.0722, 0.6466]], "relaxed_in": "r²SCAN", "starting_structure": "a calculated one from the Alexandria database"}, "values": {"mean_charges_e": {"Cs": 0.83, "Mg": 1.67, "Co": 0.41, "H": -0.48}, "mean_basin_volumes_Å3": {"Cs": 39.9, "Mg": 6.1, "Co": 12.2, "H": 9.9}}, "ground_state": {"method": "r²SCAN", "program": "our DFT code", "energy_above_hull_meV_per_atom": 0, "magnetic_order": "none"}, "run_times": {"this_property": ["Our DFT code, r²SCAN single point with Bader charges (9 atoms, 384 k-points): 21 s on 4 vCPUs (Intel Xeon)."]}}